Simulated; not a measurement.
{"formula": "Na2Te4O9", "space_group": "P-1", "property": "dielectric response", "method": {"name": "r²SCAN perturbation theory, at 0 K", "program": "dft", "known_error": "In our tests against measurements, in r²SCAN, electronic permittivities of main-group and closed-shell compounds were typically 4% too high (65 crystals), and static ones under 20 were 4% off (85, mostly measured at room temperature)."}, "notes": ["The indices and the reflectance, at normal incidence, hold well below the gap and above the vibrations, and the polarisability is by Clausius and Mossotti's relation. A single permittivity is a mean over directions, and the single index and the reflectance follow from the mean electronic permittivity. The principal indices are listed lowest first, and the birefringence is their spread.", "Tensors have x along a and y in the plane of a and b, and a Born tensor is that of the atom at its site's listed position, with a row for each direction of the field. An element's sites are numbered in the structure's order.", "The listed frequencies are harmonic, at Γ and transverse, with each degenerate set given once. Stability away from Γ wasn't calculated.", "The values leave out spin–orbit coupling.", "The remaining notes are on the crystal's structure and ground state.", "The gap in r²SCAN is typically 20 to 30% too narrow, by our tests."], "caution": "Some of these results are doubtful; see the notes after them.", "structure": {"cell": {"a": 6.901, "b": 7.389, "c": 10.528, "alpha": 109.88, "beta": 90.44, "gamma": 110.11}, "sites": [["Na", "2i", 0.0194, 0.3221, 0.3641], ["Na", "2i", 0.477, 0.7187, 0.4877], ["Te", "2i", 0.0133, 0.7864, 0.9912], ["Te", "2i", 0.0276, 0.8276, 0.3317], ["Te", "2i", 0.4572, 0.1326, 0.7841], ["Te", "2i", 0.4788, 0.2946, 0.1955], ["O", "2i", 0.0342, 0.3386, 0.8589], ["O", "2i", 0.0366, 0.3743, 0.5963], ["O", "2i", 0.0598, 0.996, 0.8845], ["O", "2i", 0.2815, 0.3588, 0.0927], ["O", "2i", 0.2846, 0.1861, 0.6665], ["O", "2i", 0.3322, 1.0007, 0.1135], ["O", "2i", 0.3387, 0.8311, 0.3343], ["O", "2i", 0.3388, 0.842, 0.7001], ["O", "2i", 0.3638, 0.3593, 0.3534]], "relaxed_in": "r²SCAN", "starting_structure": "a calculated one from the Materials Project"}, "values": {"static_permittivity": 17.7, "electronic_permittivity": 3.86, "ionic_permittivity": 13.8, "refractive_index": 1.96, "principal_refractive_indices": [1.822, 1.934, 2.125], "birefringence": 0.304, "reflectance_below_the_gap": 0.106, "electronic_polarisability_Å3_per_formula_unit": 27.3, "static_permittivity_tensor": [[34.1, -2.89, 5.19], [-2.89, 9.14, -2.12], [5.19, -2.12, 9.73]], "electronic_permittivity_tensor": [[4.38, -0.13, 0.28], [-0.13, 3.64, -0.26], [0.28, -0.26, 3.56]], "born_charges_e": [{"site": "Na1", "mean": 1.25, "tensor": [[1.17, -0.01, 0.05], [-0.1, 1.23, -0.05], [-0.03, -0.08, 1.36]]}, {"site": "Na2", "mean": 1.21, "tensor": [[0.93, -0.03, 0.14], [-0.02, 1.1, 0.01], [0.05, 0.02, 1.62]]}, {"site": "Te1", "mean": 4.17, "tensor": [[4.27, 0.78, 0.95], [0.15, 4.57, -0.56], [1.64, -0.65, 3.66]]}, {"site": "Te2", "mean": 4.08, "tensor": [[6.77, 0.22, 0.12], [0.13, 2.06, -0.87], [0.01, -0.17, 3.41]]}, {"site": "Te3", "mean": 3.81, "tensor": [[5.34, -1.16, 0.15], [-0.5, 3.72, -0.73], [0.12, -0.95, 2.36]]}, {"site": "Te4", "mean": 3.36, "tensor": [[3.42, -1.19, 1.07], [-1.08, 3.64, 0.01], [0.73, -0.45, 3.03]]}, {"site": "O1", "mean": -2.02, "tensor": [[-1.08, 0.16, 0.07], [0.05, -1.77, 1.28], [0.07, 0.34, -3.21]]}, {"site": "O2", "mean": -1.73, "tensor": [[-1.36, 0.04, -0.16], [0.07, -2.15, 0.37], [-0.08, 0.8, -1.66]]}, {"site": "O3", "mean": -1.88, "tensor": [[-1.73, -0.05, 0.42], [0.48, -2.53, 0.38], [-0.06, 0.75, -1.37]]}, {"site": "O4", "mean": -2.11, "tensor": [[-3.38, 0.1, -1.14], [0.12, -1.36, 0.01], [-1.8, 0.04, -1.6]]}, {"site": "O5", "mean": -2.52, "tensor": [[-4.65, 0.56, -1.58], [0.62, -1.38, 0.51], [-0.5, 0.12, -1.52]]}, {"site": "O6", "mean": -2.11, "tensor": [[-2.38, -0.02, -0.89], [-0.07, -2.44, -0.35], [-0.9, -0.57, -1.5]]}, {"site": "O7", "mean": -2.2, "tensor": [[-4.24, -0.28, 1.16], [-0.61, -1.07, 0.54], [0.51, 0.15, -1.29]]}, {"site": "O8", "mean": -1.87, "tensor": [[-1.93, 0.9, -0.45], [0.5, -2.44, -0.23], [-0.35, 0.48, -1.24]]}, {"site": "O9", "mean": -1.46, "tensor": [[-1.16, -0.03, 0.09], [0.22, -1.17, -0.32], [0.6, 0.18, -2.05]]}], "infrared_active_frequencies_cm-1": [53, 61, 83, 88, 94, 108, 110, 126, 137, 141, 152, 164, 166, 178, 190, 199, 204, 227, 233, 238, 254, 259, 279, 296, 310, 345, 352, 358, 374, 398, 437, 454, 458, 551, 569, 603, 616, 670, 703, 729, 779, 808], "permittivity_that_each_adds": [0.86, 3.4, 0.25, 0.41, 0.13, 0.38, 0.22, 0.15, 0.73, 0.15, 0.04, 0.48, 0.18, 0.05, 0.15, 0.18, 0.18, 1.45, 0.32, 0.91, 0.06, 1.11, 0.19, 0.04, 0.06, 0.03, 0.07, 0.11, 0.52, 0.04, 0.02, 0.02, 0.02, 0.26, 0.01, 0.28, 0.07, 0.12, 0.04, 0.05, 0.03, 0.02], "other_optical_frequencies_cm-1": [36, 44, 56, 66, 81, 100, 106, 109, 118, 132, 140, 151, 161, 162, 176, 180, 193, 208, 217, 220, 238, 244, 247, 255, 273, 281, 292, 314, 343, 356, 369, 390, 414, 438, 456, 460, 503, 559, 621, 640, 675, 691, 742, 794, 820], "highest_polar_longitudinal_frequency_cm-1": 819}, "ground_state": {"method": "r²SCAN", "program": "dft", "energy_above_hull_meV_per_atom": 0, "magnetic_order": "none"}, "notes_on_the_results": {"notes": ["The k-mesh may be coarse for the vibrations. It wasn't refined further, since a small error in their forces would change the static permittivity by under 4%.", "Of the 13.8 that the ions add to the mean permittivity, 3.40 comes from the vibration at 61 cm⁻¹ (kinetic energy 71% Te and 19% O), 1.45 from that at 227 cm⁻¹ (62% O, 20% Te and 19% Na) and 1.11 from that at 259 cm⁻¹ (70% O, 15% Te and 14% Na). The lowest vibration that adds 0.1 or more is at 53 cm⁻¹ (75% Te and 20% O), and adds 0.86. The polar vibrations' mean frequency, weighted by what each adds and taken over inverse squares, is 94 cm⁻¹.", "The lowest optical vibration's kinetic energy is 76% Te and 21% O, and the highest one's 90% O.", "The structure's symmetry forbids piezoelectricity."]}, "run_times": {"this_property": ["r²SCAN DFPT Γ-point phonons, permittivity and Born charges with their ground state (30 atoms, 24 k-points, further k-points of its own for the field's response): 2.5 min on 16 vCPUs (Intel Xeon)."]}}